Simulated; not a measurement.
{"what": "the O 1s XPS line, atom by atom", "series": ["the O 1s line in this stack, by the atom's bonds and depth, with typical atoms of the commonest and the most unlike bondings", "the core lines of amorphous Al₂O₃ between electrodes, by the electrode", "the O 1s line of O in each bonding at an interface, from that of the amorphous Al₂O₃ there, by the stack"], "stack": "amorphous Al₂O₃ between TaN(001) electrodes with 4.8 more O per nm²", "model": "The clean cell has 327 atoms and an area of 126 Å², with sides of 11.2 and 11.2 Å. It repeats the electrode and the oxide with no vacuum, so it's a shorted capacitor with two interfaces, whose outer planes of metal are 19.5 Å apart. The electrode is 5 atomic planes of stoichiometric rock-salt TaN(001). It has r²SCAN's lattice. The oxide has 6 O atoms beyond its formula for each interface. So thin a glass lies partly in layers along the electrodes. In r²SCAN this glass's bands lie about 0.4 eV higher in its middle than near its faces, which a charged defect feels. The learned potential PET-MAD melted the oxide and cooled it over 19 ps to its bulk's density, with springs that kept the electrode whole and the layers from mixing. r²SCAN took the lowest of 3 such stacks, tried 28 local disturbances on it (none of the last round lowered it by over 0.06 eV), and relaxed its atoms and period. It is one model, and a real interface has many structures. A barrier comes from a straight line through the oxide's inner potentials, extended towards the metal, though in a glass they can bend. ", "method": "XPS binding energies by ΔSCF in VASP 6.6.1, with plane waves to 420 eV and PAW potentials, in the meta-GGA r²SCAN, the meta-GGA LAK and the GGA PBEsol, each self-consistent. A binding energy is the total energy with one core electron taken from one atom, less the ground state's, with the atoms held. The valence electrons relax about the hole. The hole is spherical and has no spin, and the other core electrons are frozen, so there are no multiplets, spin–orbit splittings, satellites or widths. The structures were relaxed beforehand in our DFT code's r²SCAN. The runs have the one k-point (¼, ¼, 0), 0.2 eV of Gaussian smearing and no spin. The electron goes to the Fermi level, so the cell stays neutral. The hole's periodic images are removed by this study's own model of a Gaussian charge between grounded plates, with the oxide's calculated optical permittivity. The metal's electrons screen the hole, partly on its own atom, whose gain is counted in the bands within about 1 eV of the Fermi level. Holes are made only in the metal and within about 5.5 Å of it, since in so small a cell a further one and its images can pull the oxide's conduction band down to the Fermi level. The PAW files are Al_GW, N, O and Ta_sv_GW. Where mixing didn't settle, a run went on by direct minimisation, and any error from FEXCP is that first try's.", "known_errors": "Against measurements, this study's HSE06 values (r²SCAN's at metals) were off on average by 0.32 eV (28.4%) in 55 shifts of atoms at interfaces or defects (with the right sign in 50 of the 51 of 0.3 eV or more), 0.33 eV (12.1%) in 16 shifts between layers (with the right sign in 16 of the 16 of 0.3 eV or more) and 0.42 eV (42% of a typical shift of 1 eV) in 38 lines counted from another element's or from a metal's Fermi level. Our marks are 25% with nine right signs in ten for each of the first two groups, and 0.5 eV for the third. By those, the first misses. Without GeO₂'s values, whose miss led us to change Ge's PAW file, the first group was 0.29 eV (26.6%) off, and the first misses. 49 more measured values have no calculated one. A measured peak's assignment to a bonding is itself often inferred, and some were measured on another shell, as Ga's and Ge's 3d. Of the shifts in the first two groups, O's 12 were 0.50 eV (32.1%) off. As a test of the frozen core, HSE06's shifts between gas molecules were set against all-electron ΔSCF in PySCF: O 1s was, on average over 15 shifts, 0.02 eV (1%) off. The oxide's binding energies include this model's interface dipole, and are probably too high: against 18 measurements, such stacks' barriers for electrons in our DFT code's HSE06 were 0.8 eV off on average (25%) with oxidised interfaces and 1.3 eV (42%) with stoichiometric ones, mostly too low. In r²SCAN, in two stacks on Ru, a 4 × 4 mesh of k-points lowered the metal's line by 0.12 to 0.13 eV, which can be most of a metal atom's shift, and six of the oxide's by up to 0.06 eV (6% of a shift of 1 eV). In four stacks, twice the area moved eight of the oxide's lines by −0.07 to +0.12 eV. It raised most those whose hole draws part of an electron into the oxide, as happens where the barrier is low. ", "conventions": "A shift is positive where the binding energy is higher, and counts from a layer's mean line in the clean stack: O 1s from that of the amorphous Al₂O₃. A mean line is that of the layer's regular inner atoms, with their mean initial state and the mean screening of up to three of them. In the oxide they are those 3 to 5.5 Å from the metal, which screens them more than it would a thick film, and so unevenly that this zero is uncertain by a few tenths of an eV. A shift's initial-state part is that of the core's Kohn–Sham level in the ground state, and its final-state part is the rest, which comes from how the hole is screened. Each binding energy is calculated as a difference from the same line in a gas, and put on an absolute scale by the measured O 1s at 539.9 eV in H₂O (as given in Huang, J. Chem. Theory Comput., 20, 7990, 2024). A shift uses no measured value. Bader charges are our DFT code's, in r²SCAN, without the hole. Atoms keep their numbers in the clean stack. A depth counts from the plane that divides two layers, which an interface's own atoms can lie on either side of.", "mean_lines": [{"line": "O 1s", "layer": "amorphous Al₂O₃", "inner_atoms": 34, "of_which_a_hole_counts_in_the_mean": 3, "shift_eV": "the zero", "O 1s binding energy from the Fermi level, eV": {"r²SCAN": 532.05, "LAK": 532.11, "PBEsol": 532.1}, "standard_deviation_of_their_initial_state_shifts_in_PBEsol_eV": 0.5, "part of the line that is screening by the other layers, in the continuum model, eV": -0.49}], "atoms_with_a_hole": [{"atom": "O237", "place": "3.7 Å into the amorphous Al₂O₃ from the electrode's outer plane at interface 1", "bonds_angstrom": {"Al168": 1.806, "Al241": 1.813, "Al310": 1.819}, "bond_angles_degrees": [111, 111, 112], "bader_charge": -1.73, "O 1s shift, eV": {"r²SCAN": 0.43, "LAK": 0.46, "PBEsol": 0.38}, "parts_of_PBEsol's_shift_eV": {"initial_state": 0.51, "final_state": -0.13}, "O 1s binding energy from the Fermi level, eV": {"r²SCAN": 532.47, "LAK": 532.57, "PBEsol": 532.48}, "its_gain_of_electrons_with_the_hole_in_r²SCAN": 0.0}, {"atom": "O302", "place": "4.3 Å into the amorphous Al₂O₃ from the electrode's outer plane at interface 1", "bonds_angstrom": {"Al286": 1.722, "Al145": 1.743}, "bond_angles_degrees": [123], "bader_charge": -1.68, "O 1s shift, eV": {"r²SCAN": -1.25, "LAK": -1.26, "PBEsol": -1.17}, "parts_of_PBEsol's_shift_eV": {"initial_state": -1.04, "final_state": -0.13}, "O 1s binding energy from the Fermi level, eV": {"r²SCAN": 530.8, "LAK": 530.85, "PBEsol": 530.93}, "its_gain_of_electrons_with_the_hole_in_r²SCAN": 0.0}, {"atom": "O294", "place": "5.1 Å into the amorphous Al₂O₃ from the electrode's outer plane at interface 1", "bonds_angstrom": {"Al295": 1.809, "Al236": 1.844, "Al145": 1.859}, "bond_angles_degrees": [92, 105, 126], "bader_charge": -1.72, "O 1s shift, eV": {"r²SCAN": 0.15, "LAK": 0.17, "PBEsol": 0.12}, "parts_of_PBEsol's_shift_eV": {"initial_state": 0.14, "final_state": -0.02}, "O 1s binding energy from the Fermi level, eV": {"r²SCAN": 532.2, "LAK": 532.28, "PBEsol": 532.23}, "its_gain_of_electrons_with_the_hole_in_r²SCAN": 0.0}, {"atom": "O252", "place": "4.3 Å into the amorphous Al₂O₃ from the electrode's outer plane at interface 2", "bonds_angstrom": {"Al267": 1.738, "Al224": 1.816, "Al138": 1.836}, "bond_angles_degrees": [95, 122, 136], "bader_charge": -1.72, "O 1s shift, eV": {"r²SCAN": -0.64, "LAK": -0.64, "PBEsol": -0.6}, "parts_of_PBEsol's_shift_eV": {"initial_state": -0.69, "final_state": 0.09}, "O 1s binding energy from the Fermi level, eV": {"r²SCAN": 531.41, "LAK": 531.47, "PBEsol": 531.5}, "its_gain_of_electrons_with_the_hole_in_r²SCAN": 0.0}, {"atom": "O256", "place": "4.3 Å into the amorphous Al₂O₃ from the electrode's outer plane at interface 2", "bonds_angstrom": {"Al258": 1.818, "Al138": 1.884, "Al209": 1.927, "Al196": 1.962}, "bader_charge": -1.74, "O 1s shift, eV": {"r²SCAN": -0.09, "LAK": -0.11, "PBEsol": -0.05}, "parts_of_PBEsol's_shift_eV": {"initial_state": -0.09, "final_state": 0.04}, "O 1s binding energy from the Fermi level, eV": {"r²SCAN": 531.96, "LAK": 532.0, "PBEsol": 532.05}, "its_gain_of_electrons_with_the_hole_in_r²SCAN": 0.0}, {"atom": "O290", "place": "3.8 Å into the amorphous Al₂O₃ from the electrode's outer plane at interface 2", "bonds_angstrom": {"Al273": 1.868, "Al240": 1.888, "Al195": 1.941, "Al247": 2.009}, "bader_charge": -1.75, "O 1s shift, eV": {"r²SCAN": 1.42, "LAK": 1.45, "PBEsol": 1.34}, "parts_of_PBEsol's_shift_eV": {"initial_state": 1.52, "final_state": -0.18}, "O 1s binding energy from the Fermi level, eV": {"r²SCAN": 533.46, "LAK": 533.56, "PBEsol": 533.44}, "its_gain_of_electrons_with_the_hole_in_r²SCAN": 0.0}, {"atom": "O326", "place": "1.9 Å into the amorphous Al₂O₃ from the electrode's outer plane at interface 2", "bonds_angstrom": {"Al240": 1.736, "Al282": 1.791, "Ta26": 2.089}, "bond_angles_degrees": [116, 120, 124], "bader_charge": -1.61, "O 1s shift, eV": {"r²SCAN": -0.42, "LAK": -0.39, "PBEsol": -0.4}, "parts_of_PBEsol's_shift_eV": {"initial_state": 0.15, "final_state": -0.55}, "O 1s binding energy from the Fermi level, eV": {"r²SCAN": 531.62, "LAK": 531.72, "PBEsol": 531.7}, "its_gain_of_electrons_with_the_hole_in_r²SCAN": -0.01}, {"atom": "O212", "place": "1.9 Å into the amorphous Al₂O₃ from the electrode's outer plane at interface 2", "bonds_angstrom": {"Al282": 1.734, "Ta19": 1.851}, "bond_angles_degrees": [129], "bader_charge": -1.35, "O 1s shift, eV": {"r²SCAN": -1.56, "LAK": -1.54, "PBEsol": -1.52}, "parts_of_PBEsol's_shift_eV": {"initial_state": -0.22, "final_state": -1.3}, "O 1s binding energy from the Fermi level, eV": {"r²SCAN": 530.48, "LAK": 530.57, "PBEsol": 530.58}, "its_gain_of_electrons_with_the_hole_in_r²SCAN": 0.0}], "agreement_of_the_functionals_on_those_shifts": {"margin": 0.1, "all methods": {"on_each_atom's_sign": {"agree": 7, "disagree": 0, "too_close_to_tell": 1}, "on_each_pair's_order": {"agree": 28, "disagree": 0}}, "LAK against r²SCAN": {"on_each_atom's_sign": {"agree": 7, "disagree": 0, "too_close_to_tell": 1}, "on_each_pair's_order": {"agree": 28, "disagree": 0}, "mean_difference": 0.0125, "mean_absolute_difference_as_percent_of_the_mean_size": 2.7, "mean_absolute_difference_in_changes_between_atoms_as_percent_of_their_mean_size": 2.0}, "PBEsol against r²SCAN": {"on_each_atom's_sign": {"agree": 7, "disagree": 0, "too_close_to_tell": 1}, "on_each_pair's_order": {"agree": 28, "disagree": 0}, "mean_difference": 0.0075, "mean_absolute_difference_as_percent_of_the_mean_size": 6.4, "mean_absolute_difference_in_changes_between_atoms_as_percent_of_their_mean_size": 5.6}}, "PBEsol's initial-state shifts of all the O atoms, with no hole": [{"layer": "amorphous Al₂O₃", "bonded_to": "two Al", "atoms": 3, "mean_eV": -1.22, "range_eV": [-1.36, -1.04]}, {"layer": "amorphous Al₂O₃", "bonded_to": "three Al", "atoms": 80, "mean_eV": -0.15, "range_eV": [-1.4, 0.94]}, {"layer": "amorphous Al₂O₃", "bonded_to": "four Al", "atoms": 14, "mean_eV": 0.59, "range_eV": [-0.22, 1.52]}, {"layer": "amorphous Al₂O₃", "bonded_to": "two Al and one Ta", "atoms": 12, "mean_eV": 0.1, "range_eV": [-0.23, 0.41]}, {"layer": "amorphous Al₂O₃", "bonded_to": "one Al and one Ta", "atoms": 14, "mean_eV": 0.02, "range_eV": [-0.29, 0.73]}], "median minutes for one hole on 32 CPUs, with each functional starting from the last one's orbitals": {"PBEsol": 9.7, "r²SCAN": 4.9, "LAK": 4.7}, "run_times": ["single points of the ground state in VASP, in PBEsol, then r²SCAN, then LAK (327 atoms): 1,024 s on 32 vCPUs (Intel Xeon).", "single points with a core hole in VASP, in PBEsol, then r²SCAN, then LAK, 8 runs (327 atoms): 891 to 1,946 s each on 32 vCPUs (AMD EPYC, Intel Xeon)."]}